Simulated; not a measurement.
{"formula": "Cu2ZnTeO6", "space_group": "C2/c", "property": "magnetic ground state among collinear orders", "method": {"name": "r²SCAN+U (U = 3 eV on Cu)", "program": "dft", "known_error": "It can choose the wrong order, or give one to a crystal that really has none, and on three antiferromagnets of divalent Cu in our tests, r²SCAN with a U made the strongest coupling 1.3 to 1.9 times the measured one. Its competing phases and elements may have used one too. Put on one zero, their energies agreed within 0.13 meV per atom in nine of ten, but about one magnetic run in fifty ended in another state."}, "notes": ["The moments are spins alone, and a site's is that within a sphere whose radius is about 0.4 of its atom's shortest bond.", "A label such as O1 counts that element's sites, in the structure's order.", "The values with spin–orbit coupling rest on a further run, with no atom moved and the spins started along c. All the others leave it out.", "In our tests on ten oxides and oxychlorides of divalent Cu, the gap in r²SCAN with a U missed measured ones by 0.4 eV on average, and was from 1.0 too narrow to 0.4 too wide."], "caution": "Some of these results are doubtful; see the notes after them.", "values": {"magnetic_order": "antiferromagnetic", "kind_of_order_is_decided_in_this_method": true, "net_moment_μB_per_formula_unit": 0.0, "site_moments_μB": {"Cu": [0.68, -0.68], "O1": [0.05, -0.05], "O2": [0.05, -0.05]}, "with_spin_orbit": {"sizes_of_spin_moments_μB": {"Cu": 0.68}}, "without_it_on_the_same_k_points": {"sizes_of_spin_moments_μB": {"Cu": 0.68}}, "list_of_orders": [{"order": "spins opposed in none of the Cu–Cu pairs at 3.26 Å, all at 3.49 Å and all at 4.16 Å", "energy_meV_per_magnetic_atom": -31}, {"order": "the ground state's order (spins opposed in none of the Cu–Cu pairs at 3.26 Å, all at 3.49 Å and none at 4.16 Å)", "energy_meV_per_magnetic_atom": -31}, {"order": "spins opposed in all of the Cu–Cu pairs at 3.26 Å, all at 3.49 Å and all at 4.16 Å", "energy_meV_per_magnetic_atom": -23}, {"order": "spins opposed in all of the Cu–Cu pairs at 3.26 Å, all at 3.49 Å and none at 4.16 Å", "energy_meV_per_magnetic_atom": -22}, {"order": "parallel spins", "energy_meV_per_magnetic_atom": 0}]}, "structure": {"cell": {"a": 9.777, "b": 7.596, "c": 7.013, "beta": 105.1}, "sites": [["Cu", "8f", 0.1711, -0.008, 0.0693], ["Zn", "4e", 0, 0.347, 0.25], ["Te", "4e", 0, 0.7415, 0.25], ["O", "8f", -0.0207, 0.2058, 0.0156], ["O", "8f", 0.131, 0.449, 0.8188], ["O", "8f", 0.1539, 0.0901, 0.8164]], "relaxed_in": "r²SCAN+U (U = 3 eV on Cu)", "starting_structure": "a calculated one from the Alexandria database"}, "ground_state": {"method": "r²SCAN+U", "program": "dft", "energy_above_hull_meV_per_atom": 48}, "notes_on_the_results": {"notes": ["By their coarse meshes of k-points, the list's energies can be several meV off.", "The crystal's relaxation moved far from the starting structure.", "Spins are parallel out to 3.23 Å, and opposed in all of the Cu–Cu pairs at 3.51 Å and in none at 4.20 Å. The spins form (001) layers 0.9 to 2.4 Å apart, two up and two down.", "This is the lowest state found from 11 collinear starts. The list's distances and energies, per Cu, are from rougher runs with fewer k-points, on the structure relaxed from parallel spins. With the two compared states relaxed and with the full k-points, this state lies 32 meV per Cu below parallel spins. The list leaves out further states, from −19.4 up.", "The electrons with a U may settle in several states, and this is the lowest that a search found in this cell."]}}